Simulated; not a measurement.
{"formula": "Ge2Sb2Se5", "space_group": "P-3m1", "property": "spin–orbit splittings at the band edges", "method": {"name": "r²SCAN with spin–orbit coupling", "program": "dft", "known_error": "In our tests on 11 semiconductors with no atom heavier than tellurium, r²SCAN's split-off energies were typically 5% under the measured ones (in Carrier and Wei, arXiv:cond-mat/0403409), while its gaps are usually too narrow, and its spin splittings have had only one test against measurement (Sakano et al., arXiv:1205.3005)."}, "notes": ["The bands, and so the gap, were made self-consistent with spin–orbit coupling, with no atom moved.", "The crystal has an inversion, which with time reversal keeps every level twofold, so no band's spins are split.", "The remaining notes are on the crystal's structure and ground state.", "The ground state's two gaps alone don't show whether spin–orbit coupling has inverted the bands."], "caution": "Some of these results are doubtful; see the notes after them.", "values": {"r²SCAN_gap_without_the_coupling_eV": 0.33, "r²SCAN_gap_with_the_coupling_eV": 0.26, "valence_top_at": "Γ", "conduction_bottom_at": "Γ", "valence_spin_splitting_meV": 0, "valence_spin_splitting_coefficient_α_eV_Å": 0, "conduction_spin_splitting_meV": 0, "conduction_spin_splitting_coefficient_α_eV_Å": 0}, "structure": {"cell": {"a": 3.997, "c": 16.174}, "sites": [["Ge", "2d", "1/3", "2/3", 0.0998], ["Sb", "2c", 0, 0, 0.3156], ["Se", "1a", 0, 0, 0], ["Se", "2d", "1/3", "2/3", 0.4114], ["Se", "2d", "1/3", "2/3", 0.8027]], "relaxed_in": "r²SCAN+rVV10", "starting_structure": "a calculated one, made by putting other elements into a structure from the Materials Project or the Crystallography Open Database and relaxing it with the learned potential PET-OMat"}, "ground_state": {"method": "r²SCAN+rVV10", "program": "dft", "energy_above_hull_meV_per_atom": 41, "magnetic_order": "none"}, "notes_on_the_results": {"notes": ["In so narrow a gap the coupling may have inverted the bands, which this calculation doesn't check.", "Without the coupling, the conduction edge at Γ has three levels within 556 meV. With it, the second pair of levels there lies 524 meV higher than the first, and the third 720 meV higher. The closest fit to one threefold level has a split-off energy of 341 meV. That doesn't count as a value, since levels so far apart may be unrelated, and fit by chance.", "Without the coupling, the valence edge isn't a threefold level that lies clear of the other bands, so it gets no split-off energy.", "The remaining notes are on the crystal's structure and ground state.", "In r²SCAN+rVV10, a gap as narrow as this crystal's is often half the real one, or less."]}, "run_times": {"this_property": ["r²SCAN single point, 2 runs (9 atoms): 6 s (72 k-points) and 9 s (225 k-points) on 4 vCPUs (AMD EPYC).", "r²SCAN single point with band energies, 3 runs (9 atoms, 144 k-points): from 8 s (bands at 4 k-points) to 16 s (bands at 95 k-points) on 4 vCPUs (AMD EPYC), summing to 35 s.", "r²SCAN+SOC single point with band energies (9 atoms, 98 k-points, with a search for the band edges over many further k-points): 11 s on 16 vCPUs (AMD EPYC).", "Together these used 6.3 vCPU-minutes."]}}